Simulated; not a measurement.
{"formula": "Sc2CoPt9", "space_group": "P4/mmm", "property": "magnetocrystalline anisotropy and orbital moments", "method": {"name": "r²SCAN with spin–orbit coupling, in the projected form, by second variation, summed by tetrahedra", "program": "dft", "known_error": "On 20 ferromagnetic metals in our tests, given their measured structures and orders, it had the measured easy direction for 16 and the anisotropy constant within a factor of two for 10, but another order can reverse its sign. r²SCAN has no unique form for spins that can tilt. On 60 random magnets with small cells, in the DFT code but with smearing, older PAW data and coarser k-meshes, the spin–orbit part in its multicollinear form, which we trust less, differed from the projected form's by a median of 21%, and had the other sign for 6. In the projected form, second variation came within 10% of self-consistent runs for 56 of the 58 of those that had both."}, "notes": ["With so heavy an element, second variation can be a third off a self-consistent result.", "The anisotropy is for 0 K, and includes the dipolar energy. We haven't tested the orbital moments against measurements.", "An element's sites are numbered as they come in the structure.", "The remaining notes are on the crystal's structure and ground state.", "r²SCAN puts the magnetic metals Cr, Fe and Co too low in energy beside many of their compounds, so one that has been made can seem unstable, most of all where that element is among its competing phases.", "r²SCAN can give a metal moments that are too large, or that the real one lacks, and can choose the wrong order."], "structure": {"cell": {"a": 3.943, "c": 11.845}, "sites": [["Sc", "2g", 0, 0, 0.3306], ["Co", "1a", 0, 0, 0], ["Pt", "1c", 0.5, 0.5, 0], ["Pt", "2e", 0, 0.5, 0.5], ["Pt", "2h", 0.5, 0.5, 0.3307], ["Pt", "4i", 0, 0.5, 0.1606]], "relaxed_in": "r²SCAN", "starting_structure": "a calculated one from the Alexandria database"}, "values": {"anisotropy_constant_MJ_per_m3": 1.94, "anisotropy_energy_meV_per_magnetic_atom": 2.2, "easy_axis": "c", "direction_is_clear_of_the_k_point_error": true, "orbital_moments_μB": {"spins along c": {"Sc": 0.0, "Co": 0.067, "Pt1": 0.075, "Pt3": 0.011, "Pt4": 0.037}, "spins along a": {"Sc": 0.003, "Co": 0.07, "Pt1": 0.053, "Pt3": 0.013, "Pt4": 0.037}}}, "ground_state": {"method": "r²SCAN", "program": "dft", "energy_above_hull_meV_per_atom": 14, "magnetic_order": "antiferromagnetic"}, "notes_on_the_results": {"notes": ["In the calculated order, spins are parallel out to 11.83 Å, and opposed in all of the Co–Co pairs at 11.85 Å and in none at 12.47 Å. The real crystal's pattern can be another.", "Spin–orbit coupling is added to the collinear state by second variation. In r²SCAN the spin moments within atomic spheres are Co ±2.42, Pt1 ±0.26, Pt3 ±0.05, Pt4 ±0.19 μB.", "The easy axis is c. Spins at right angles to it, along a, cost 2.23 meV per magnetic atom more, so K = 1.94 MJ/m³, to within about 0.13 from the k-points and how they are summed.", "In meV per magnetic atom, the energy along a less that along c is made of +1.97 from spin–orbit coupling in second variation with smearing, +0.31 from removing the smearing and −0.05 from the dipolar fields between the atoms (without a sample's shape). Half the change in each element's spin–orbit energy is Sc +0.00, Co −0.10, Pt +1.49. That splits what two elements cause together equally between them, and would add up to the first part if second order were exact.", "Orbital moments are means over a site's atoms, projected on orthogonalised (Löwdin) atomic orbitals, in second variation, and positive where parallel to the atom's spin.", "The dipolar part is summed over the spin density of the run without spin–orbit coupling. It leaves out each atom's field on itself, taking an atom to be all the points that lie nearest to it.", "In its projected form, r²SCAN sees the spin density only along the direction that is being tested, so a tilt of the spins away from that direction has no exchange field.", "The finest k-mesh has 2,646 points. The directions' energies are summed on it by tetrahedra, which have no smearing but converge more slowly with the k-mesh. The density, the spin and orbital moments and the elements' shares have a Gaussian smearing of 0.1 eV. The PAW data and the cutoff, of 627 eV, are the defaults of the DFT code."]}, "run_times": {"this_property": ["r²SCAN single point (24 atoms, 98 k-points, spin-polarised): 58 s on 8 vCPUs (Intel Xeon).", "NumPy and SciPy, dipolar sum over the spin density: 14 s on 8 vCPUs (Intel Xeon).", "r²SCAN single point with force-theorem magnetic anisotropy, continued from the converged state, 3 runs (24 atoms, 98 k-points, spin-polarised): from 2.8 min to 17 min (2,646-point k-mesh for the non-self-consistent bands) on 8 vCPUs (Intel Xeon), summing to 27 min.", "Together these used 3.8 vCPU-hours."]}}